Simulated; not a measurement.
{"material": "amorphous Y₀.₆Hf₀.₄O₁.₇ on monolayer MoS₂", "family": "amorphous insulators on monolayer channels", "design": {"channel": "MoS2", "host": "Y", "guest": "Hf", "share": 0.4, "nitrogen": 0}, "what": "one cell of amorphous Y₀.₆Hf₀.₄O₁.₇", "formula": "Hf15Y22O63", "method": "Quenched from the melt with the learned potential PET-MAD, which also gave the vibrations, and relaxed with its cell in r²SCAN (our DFT code). The gap with vibrations is from one snapshot, so its difference from the gap at rest is noisy. A gap is at Γ. It passes over one filled level for every 20 anions, and up to as many empty ones that are spread over fewer than ten atoms. The optical permittivity is from r²SCAN in VASP.", "check_against_measurements": {"summary": "This method failed its check, against 20 barriers for holes by photoemission on MoS₂ and WS₂ of one or more layers. A change of insulator was 1.31 eV off (root mean square), where 0.5 was allowed and predicting no change gives 1.28. The values were 1.0 eV off, and the worst, one each of TiO₂ and ZnO, 2.5 eV. Three changes of channel on silica were 0.95 eV off, against 0.57. Six conduction edges by internal photoemission were from 0.4 eV too low to 1.4 eV too high. These figures are from before hydrogen was tethered to the anions in the melt. The channel's gap, which the barrier for electrons subtracts, is unchecked, as are the density, the permittivity and the bonds.", "properties": {}}, "caveats": ["By our own rule, a cell is partly crystallised if its cations' strongest Bragg peak is over half a perfect crystal's. Glassy ones have 0.15 to 0.4 of it, and some lie between.", "The hybrid's gaps of these glasses can miss those of real films by about 2 eV either way. Silica's is 9.9 eV against a measured 8.9 (Afanas'ev and Stesmans, 2000)."], "quench_ps": 13.8, "partly_crystallised": false, "density_g_cm3": 6.439, "optical_permittivity_zz": 3.806, "gap_ev": {"r2scan": 4.106, "hse06": 5.102, "dielectric_dependent_pbe0": 5.958, "dielectric_dependent_pbe0_with_vibrations": 5.857}, "cations": {"Hf": {"anions_around": 5.933, "median_bond_angstrom": 2.097}, "Y": {"anions_around": 6.591, "median_bond_angstrom": 2.299}}, "largest_force_left_ev_angstrom": 0.019, "structure_from_learned_potential": {"lattice_angstrom": [[11.328, 0.0, 0.0], [0.0, 11.328, 0.0], [0.0, 0.0, 11.328]], "sites_fractional": [["O", 0.9033, 0.2009, 0.3844], ["Hf", 0.9295, 0.8574, 0.3253], ["Y", 0.1803, 0.6512, 0.3156], ["Hf", 0.0644, 0.1108, 0.3976], ["O", 0.1698, 0.3311, 0.0096], ["O", 0.5128, 0.9804, 0.9096], ["O", 0.5661, 0.7861, 0.4433], ["Hf", 0.3292, 0.9211, 0.3194], ["Hf", 0.052, 0.1875, 0.0082], ["Y", 0.5431, 0.6193, 0.7432], ["O", 0.8483, 0.7297, 0.58], ["O", 0.9527, 0.5194, 0.9851], ["Hf", 0.3831, 0.8866, 0.8001], ["Y", 0.4902, 0.1728, 0.3794], ["O", 0.6831, 0.2874, 0.8928], ["O", 0.3806, 0.3759, 0.0967], ["O", 0.9466, 0.8296, 0.1471], ["O", 0.7136, 0.9777, 0.5715], ["Y", 0.4257, 0.6314, 0.4926], ["O", 0.0135, 0.0157, 0.2413], ["Y", 0.5854, 0.7708, 0.2404], ["Hf", 0.4277, 0.503, 0.2169], ["O", 0.1877, 0.584, 0.5372], ["O", 0.67, 0.2141, 0.4481], ["O", 0.4944, 0.3408, 0.2893], ["Y", 0.6695, 0.4055, 0.3447], ["O", 0.6966, 0.7407, 0.0675], ["Y", 0.8245, 0.4215, 0.8648], ["O", 0.6456, 0.8113, 0.7192], ["Y", 0.5785, 0.2955, 0.0661], ["O", 0.8508, 0.8114, 0.8559], ["O", 0.1095, 0.1752, 0.5696], ["Y", 0.9587, 0.3821, 0.3163], ["O", 0.3699, 0.2377, 0.5177], ["O", 0.1807, 0.392, 0.7079], ["O", 0.9568, 0.966, 0.7101], ["O", 0.008, 0.2597, 0.1583], ["Hf", 0.0964, 0.92, 0.0911], ["O", 0.9146, 0.4491, 0.7015], ["O", 0.152, 0.2641, 0.3501], ["O", 0.8748, 0.1363, 0.0038], ["Y", 0.3054, 0.7114, 0.0039], ["Y", 0.2874, 0.0751, 0.5838], ["O", 0.4379, 0.9932, 0.4556], ["O", 0.6268, 0.1325, 0.1495], ["O", 0.0389, 0.0095, 0.9301], ["Hf", 0.0213, 0.3124, 0.6646], ["O", 0.4601, 0.9044, 0.1955], ["O", 0.4974, 0.741, 0.9024], ["Hf", 0.8151, 0.8603, 0.6837], ["O", 0.2393, 0.9647, 0.7343], ["O", 0.0588, 0.5138, 0.2225], ["Y", 0.2368, 0.3806, 0.5005], ["O", 0.3213, 0.5022, 0.3624], ["O", 0.9239, 0.9902, 0.4539], ["O", 0.7155, 0.5801, 0.8783], ["O", 0.7824, 0.3336, 0.2158], ["O", 0.559, 0.5817, 0.3317], ["O", 0.1999, 0.9987, 0.423], ["Hf", 0.1132, 0.4945, 0.0538], ["O", 0.2539, 0.5811, 0.1415], ["O", 0.7667, 0.803, 0.3192], ["O", 0.434, 0.785, 0.6479], ["O", 0.0919, 0.7657, 0.9876], ["O", 0.4648, 0.0245, 0.6885], ["Y", 0.8935, 0.7055, 0.0065], ["Y", 0.7198, 0.66, 0.4593], ["Y", 0.9862, 0.5903, 0.5571], ["Y", 0.2486, 0.2538, 0.1888], ["O", 0.2718, 0.7391, 0.8054], ["Hf", 0.5459, 0.902, 0.572], ["Y", 0.8209, 0.1545, 0.1852], ["O", 0.2075, 0.843, 0.2036], ["Hf", 0.8057, 0.1216, 0.5139], ["O", 0.1916, 0.097, 0.0808], ["Hf", 0.2138, 0.5859, 0.7246], ["O", 0.2963, 0.9044, 0.9685], ["O", 0.3784, 0.5405, 0.6705], ["Hf", 0.5898, 0.5976, 0.006], ["O", 0.06, 0.6788, 0.716], ["O", 0.017, 0.7241, 0.3915], ["Y", 0.3366, 0.3781, 0.8998], ["O", 0.865, 0.1919, 0.663], ["O", 0.9966, 0.2484, 0.8417], ["O", 0.4404, 0.2092, 0.9373], ["O", 0.8263, 0.5066, 0.4091], ["O", 0.7355, 0.0237, 0.8177], ["O", 0.6088, 0.477, 0.1288], ["Y", 0.4042, 0.0373, 0.0606], ["O", 0.0357, 0.401, 0.5048], ["O", 0.2198, 0.5406, 0.9097], ["O", 0.4639, 0.6593, 0.1245], ["Y", 0.6599, 0.8593, 0.9119], ["Y", 0.5764, 0.1383, 0.8143], ["Hf", 0.8974, 0.0892, 0.8244], ["O", 0.3589, 0.1086, 0.2466], ["O", 0.5999, 0.5682, 0.5722], ["O", 0.4866, 0.4957, 0.9007], ["O", 0.3329, 0.758, 0.3798], ["Y", 0.0963, 0.8509, 0.8049]]}, "structure_after_r2scan": {"lattice_angstrom": [[11.508, -0.078, -0.223], [-0.078, 11.168, 0.033], [-0.223, 0.033, 11.325]], "sites_fractional": [["O", 0.8985, 0.2013, 0.3748], ["Hf", 0.9235, 0.8521, 0.3283], ["Y", 0.1787, 0.6512, 0.3184], ["Hf", 0.06, 0.1133, 0.3944], ["O", 0.17, 0.33, 0.019], ["O", 0.529, 0.9808, 0.9069], ["O", 0.565, 0.7831, 0.4489], ["Hf", 0.3292, 0.9241, 0.3157], ["Hf", 0.0464, 0.1911, 0.0135], ["Y", 0.5427, 0.6127, 0.7485], ["O", 0.8506, 0.7272, 0.581], ["O", 0.9604, 0.5189, 0.975], ["Hf", 0.388, 0.8887, 0.8053], ["Y", 0.483, 0.1793, 0.4001], ["O", 0.6924, 0.2913, 0.8847], ["O", 0.3848, 0.3755, 0.0951], ["O", 0.9446, 0.8165, 0.1524], ["O", 0.7118, 0.976, 0.5648], ["Y", 0.422, 0.6286, 0.4969], ["O", 0.9945, 0.0135, 0.2405], ["Y", 0.5856, 0.7676, 0.2477], ["Hf", 0.4225, 0.5048, 0.2196], ["O", 0.1912, 0.5857, 0.5378], ["O", 0.6689, 0.2129, 0.4397], ["O", 0.4821, 0.3414, 0.2994], ["Y", 0.6639, 0.4034, 0.3316], ["O", 0.6977, 0.7456, 0.0726], ["Y", 0.8313, 0.4248, 0.856], ["O", 0.65, 0.8047, 0.7152], ["Y", 0.5917, 0.3087, 0.049], ["O", 0.8538, 0.8113, 0.8556], ["O", 0.1089, 0.1775, 0.5643], ["Y", 0.9497, 0.3873, 0.3074], ["O", 0.3621, 0.2397, 0.5276], ["O", 0.1744, 0.3952, 0.7094], ["O", 0.959, 0.9639, 0.7096], ["O", 0.9824, 0.2696, 0.148], ["Hf", 0.0827, 0.9223, 0.0989], ["O", 0.9143, 0.4513, 0.6918], ["O", 0.146, 0.2657, 0.3406], ["O", 0.8742, 0.1222, 0.9977], ["Y", 0.3002, 0.7246, 0.0158], ["Y", 0.2835, 0.0697, 0.5823], ["O", 0.4314, 0.9919, 0.4605], ["O", 0.6247, 0.1259, 0.1161], ["O", 0.0432, 0.0107, 0.931], ["Hf", 0.0183, 0.3141, 0.6604], ["O", 0.4638, 0.9024, 0.2051], ["O", 0.5067, 0.7386, 0.9016], ["Hf", 0.8155, 0.8605, 0.6807], ["O", 0.2431, 0.9651, 0.7356], ["O", 0.0543, 0.5191, 0.2167], ["Y", 0.2284, 0.3807, 0.5015], ["O", 0.3172, 0.5, 0.3645], ["O", 0.9224, 0.9887, 0.4546], ["O", 0.7235, 0.5818, 0.8959], ["O", 0.7646, 0.3281, 0.1986], ["O", 0.5518, 0.5816, 0.3377], ["O", 0.1976, 0.0038, 0.4115], ["Hf", 0.1167, 0.4965, 0.0527], ["O", 0.2546, 0.5808, 0.1481], ["O", 0.7641, 0.7952, 0.3272], ["O", 0.435, 0.7807, 0.6521], ["O", 0.0933, 0.7694, 0.9903], ["O", 0.4667, 0.0252, 0.6882], ["Y", 0.8899, 0.698, 0.0055], ["Y", 0.7131, 0.6513, 0.4703], ["Y", 0.9908, 0.5949, 0.5543], ["Y", 0.2604, 0.2516, 0.1947], ["O", 0.2744, 0.7424, 0.8148], ["Hf", 0.5446, 0.8986, 0.5765], ["Y", 0.8173, 0.1497, 0.174], ["O", 0.2076, 0.8439, 0.1977], ["Hf", 0.805, 0.1194, 0.5053], ["O", 0.1699, 0.0979, 0.1063], ["Hf", 0.2173, 0.5878, 0.7285], ["O", 0.3217, 0.9147, 0.9707], ["O", 0.377, 0.5365, 0.6799], ["Hf", 0.5897, 0.6039, 0.0123], ["O", 0.0671, 0.6801, 0.7143], ["O", 0.02, 0.7241, 0.3949], ["Y", 0.3395, 0.3774, 0.9029], ["O", 0.8683, 0.1908, 0.6536], ["O", 0.9931, 0.2524, 0.8406], ["O", 0.4499, 0.2125, 0.9295], ["O", 0.8178, 0.5054, 0.4007], ["O", 0.7397, 0.0223, 0.8032], ["O", 0.6029, 0.4826, 0.1413], ["Y", 0.4454, 0.0425, 0.0682], ["O", 0.0315, 0.4029, 0.4985], ["O", 0.2255, 0.5412, 0.9145], ["O", 0.4622, 0.6613, 0.1234], ["Y", 0.6692, 0.858, 0.9078], ["Y", 0.5823, 0.1395, 0.8102], ["Hf", 0.9004, 0.0877, 0.8208], ["O", 0.3714, 0.1078, 0.2473], ["O", 0.5946, 0.5609, 0.5798], ["O", 0.5013, 0.4824, 0.9064], ["O", 0.3313, 0.7597, 0.3817], ["Y", 0.0999, 0.8536, 0.8071]]}, "run_times": ["r²SCAN and HSE06 on the channel in our DFT code, 2 runs (3 to 12 atoms): 8 to 30 s each on 16 vCPUs (AMD EPYC, Intel Xeon).", "melt, quench and vibrations of the glass with PET-MAD, 6 runs (100 atoms): 817 to 2,435 s each on 4 vCPUs (AMD EPYC, Intel Xeon).", "r²SCAN relaxation of the glass in our DFT code, 6 runs (100 atoms): 162 to 617 s each on 16 vCPUs (AMD EPYC, Intel Xeon).", "levels of the glass in our DFT code, once with HSE06 and twice with dielectric-dependent PBE0, 6 runs (100 atoms): 438 to 1,400 s each on 16 vCPUs (AMD EPYC, Intel Xeon).", "melt and quench of the film with PET-MAD, 16 runs (120 atoms): 1,309 to 3,450 s each on 4 vCPUs (AMD EPYC).", "relaxation of the sheet on the film with PET-MAD and D3, 16 runs (156 atoms): 370 to 601 s each on 4 vCPUs (AMD EPYC).", "r²SCAN+rVV10 relaxation of the stack in our DFT code, 16 runs (156 atoms): 68 to 135 s each on 16 vCPUs (AMD EPYC, Intel Xeon)."]}